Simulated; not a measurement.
{"formula": "Sr2NiIrAl4", "space_group": "Amm2", "property": "optical response and colour of a metal", "method": {"name": "r²SCAN", "program": "dft", "known_error": "In our tests on 21 metals, its reflectance near 633 nm missed the measured one by 4 percentage points in the median, but by 19 to 28 in copper, TiN and AuAl₂, and in an earlier test by 38 in VN."}, "notes": ["The spectrum is that of independent particles, without local fields or spin–orbit coupling. The free electrons' damping isn't calculated, but taken as 0.1 eV. The transitions between bands are smeared by 0.1 eV, and their lifetimes, which would smooth peaks and dips, are left out.", "A reflectance is a flat surface's at normal incidence, and the colour is that of its mirror reflection in daylight. They and ε are means over polarisations. The film is free-standing and has that mean ε, and the sunlight is AM1.5G. The sphere is far smaller than the wavelength, and a value for a range is a mean over photon energy. The dip is the lowest clear local minimum from 390 to 750 nm, and its place is only rough.", "The lowest plasmon is taken as the first energy at which ε₁ rises through zero with an ε₂ under 2, or under 5 if that zero is sharp. The strongest peak of energy loss can lie far higher. Over 8 eV ε₁ often grazes zero, so the plasmon can be many eV wide, and another zero could have counted. Its energy hasn't been tested against measurement."], "values": {"unscreened_plasma_energy_of_free_electrons_eV": 3.86, "least_unscreened_plasma_energy_over_polarisations_eV": 2.65, "polarisation_of_plasmon_and_onset": "along b", "lowest_plasmon_eV": 13.38, "interband_onset_eV": null, "reflectance_percent": {"450 nm": 37, "550 nm": 47, "633 nm": 54, "650 nm": 55}, "permittivity_at_633_nm": {"ε1": -4.2, "ε2": 10}, "dip_in_reflectance": {"wavelength_nm": 440, "reflectance_percent": 37}, "interband_ε2": {"0.5 eV": 63, "0.75 eV": 45, "1 eV": 29, "1.25 eV": 22, "1.5 eV": 16, "2 eV": 9.7, "3 eV": 8.3, "5 eV": 5.4}, "plasmonic_quality_−ε1/ε2_at_633_nm": 0.42, "colour_CIELAB": {"L*": 74, "a*": 4, "b*": 11, "C*": 12}, "sunlight_absorbed_by_an_opaque_piece_percent": 42, "daylight_through_a_10_nm_film_percent": 45, "width_of_hyperbolic_range_eV": 0.0, "absorption_of_a_small_sphere_in_water_um2_per_um3": {"400 to 700 nm": 26, "700 to 1350 nm": 6.6}, "mean_interband_ε2_from_800_to_2500_nm": 34}, "structure": {"cell": {"a": 7.237, "b": 4.162, "c": 11.439}, "sites": [["Sr", "2a", 0, 0, 0], ["Sr", "2b", 0.5, 0, 0.0922], ["Ni", "2a", 0, 0, 0.2645], ["Ir", "2b", 0.5, 0, 0.8244], ["Al", "4c", 0.182, 0, 0.7299], ["Al", "4c", 0.3068, 0, 0.3573]], "relaxed_in": "r²SCAN", "starting_structure": "a calculated one from the Open Quantum Materials Database"}, "ground_state": {"method": "r²SCAN", "program": "dft", "energy_above_hull_meV_per_atom": 20, "magnetic_order": "none"}, "notes_on_the_results": {"notes": ["The free electrons' plasma energy is 3.86 eV (3.9 along a, 4.7 along b and 2.6 along c). The plasmon is given for light polarised along b, where the crystal conducts best. That polarisation's ε₁ first rises through zero at 4.56 eV, but with an ε₂ of 5.7 that is too damped to count as a plasmon. The lowest zero that is sharp, or has little loss, is the plasmon at 13.38 eV.", "Up to 8 eV, the mean ε₂ of the transitions between bands has a local peak of 9.8 at 3.5 eV. For light polarised along b, the ε₂ of the transitions between bands is already over 1 at 0.3 eV, the lowest energy that is looked at, so no onset is given. A clear window, in which it stays under 1 just above the plasmon, is looked for only where the plasmon lies under 5 eV.", "At 633 nm, by axis, ε is −4.6 + 11i along a, −8.0 + 8.5i along b and −0.06 + 11i along c. Depending on the polarisation, it reflects 54% along a, 65% along b and 44% along c, a contrast of 21 points.", "The absorption of a small sphere of it in water has no strong, clear peak between 0.5 and 5 eV, but rises to 84 μm² per μm³ by 5 eV. The sphere's plasmon needs ε₁ near −3.5 and a small ε₂.", "From 2.12 eV to 6.40 eV, ε₁ is negative for one polarisation and positive for another, and that is the widest of several such stretches. But to count as hyperbolic it has to be larger in size than ε₂ in both, and no such range is 0.05 eV wide. Within that stretch it comes nearest at 4.60 eV, where ε is −3.2 + 5.2i along a, 0.22 + 5.9i along b and 2.3 + 5.7i along c."]}, "run_times": {"this_property": ["r²SCAN single point with independent-particle optics (8 atoms, 384 k-points, 105 bands, k·p interpolation between the k-points): 2.5 min on 4 vCPUs (AMD EPYC)."]}}